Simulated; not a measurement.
{"formula": "Na3Zn2O4", "space_group": "Pnnm", "property": "electric field gradients and quadrupole couplings", "method": {"name": "r²SCAN", "program": "dft", "known_error": "In our tests on 74 crystals, none a known magnet or with a U, 83 quadrupole couplings lay typically 10% from the measured ones, but small ones can be far off, and in four salts with nearly degenerate d orbitals Fe's Mössbauer splittings were mostly 1.6 to 3 times too large."}, "notes": ["The gradients are for atoms at rest. Vzz is the tensor's principal value of largest size. A coupling is the size of eQVzz/h, for the isotope's tabulated quadrupole moment Q (Stone, IAEA, INDC(NDS)-0833, 2021). A site's number counts its element's sites in the structure's order.", "The gradients are those of the magnetic state, whose order, uneven filling of the orbitals or slight distortion can give a site a gradient or an asymmetry that the structure's symmetry forbids. Where it makes a site's atoms differ, the largest is given. An NQR line leaves out the hyperfine field of that order, which would split it."], "caution": "Some of these results are doubtful; see the notes after them.", "values": {"sites": {"Na1": {"Vzz_1e21_V_per_m2": 1.45, "asymmetry": 0.64, "Vzz_axis": "at 84° to its shortest bond (to O)", "isotope": "23Na", "quadrupole_coupling_size_MHz": 3.64, "highest_NQR_line_MHz": 1.94}, "Na2": {"Vzz_1e21_V_per_m2": 0.99, "asymmetry": 0.61, "Vzz_axis": "along a (towards a neighbouring O)", "isotope": "23Na", "quadrupole_coupling_size_MHz": 2.5, "highest_NQR_line_MHz": 1.33}, "Zn": {"Vzz_1e21_V_per_m2": 2.81, "asymmetry": 0.55, "isotope": "67Zn", "quadrupole_coupling_size_MHz": 8.28, "highest_NQR_line_MHz": 2.36}, "O1": {"Vzz_1e21_V_per_m2": -1.37, "asymmetry": 0.77, "isotope": "17O", "quadrupole_coupling_size_MHz": 0.846, "highest_NQR_line_MHz": 0.233}, "O2": {"Vzz_1e21_V_per_m2": 6.01, "asymmetry": 0.66, "isotope": "17O", "quadrupole_coupling_size_MHz": 3.72, "highest_NQR_line_MHz": 1.04}}}, "structure": {"cell": {"a": 5.492, "b": 12.97, "c": 3.11}, "sites": [["Na", "2a", 0, 0, 0], ["Na", "4g", 0.1961, 0.1946, 0], ["Zn", "4g", 0.1222, 0.4091, 0], ["O", "4g", 0.2224, 0.5587, 0], ["O", "4g", 0.2565, 0.8364, 0]], "relaxed_in": "r²SCAN", "starting_structure": "a calculated one from the Alexandria database"}, "ground_state": {"method": "r²SCAN", "program": "dft", "energy_above_hull_meV_per_atom": 62, "magnetic_order": "ferromagnetic", "kind_of_order_is_decided_in_this_method": false}, "notes_on_the_results": {"notes": ["At Zn, O1 and O2, a coarser mesh of k-points may change the gradient by up to a quarter, or by 0.04 × 10²¹ V/m² where it is small.", "The remaining notes are on the crystal's structure and ground state.", "The magnetic order is undecided, since the lowest states are too close to rank with confidence. DFT often gives a metal weak moments that the real one lacks, so this one's may not be real.", "The crystal's carriers and moments are those of holes in its anions' p bands. A functional without exact exchange spreads such holes too far, and so can a hybrid on the same symmetric structure. A real crystal would probably trap them, on single anions or in bonds between two, and not be a magnetic metal."]}, "run_times": {"this_property": ["r²SCAN single point with electric field gradients, 2 runs (18 atoms, spin-polarised): 34 s (880 k-points) and 56 s (420 k-points) on 16 vCPUs."]}}